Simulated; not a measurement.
{"formula": "CuFeAu2O6", "space_group": "C2/c", "property": "effective masses", "method": {"name": "r²SCAN+U without spin–orbit coupling or phonons, as the bare bands' conductivity masses, averaged over each edge's carriers at 300 K", "program": "The DFT code and BoltzTraP2 26.3.1"}, "notes": ["A carrier's mass is the harmonic mean over directions.", "The distance to the next band is the least at one k-point, among the states within 0.1 eV of the edge.", "The moments are held in their order, which a real crystal may have lost at 300 K. Another order, even of nearly the same energy, can halve or double a heavy mass.", "These masses can depend strongly on the U, and with the same U two codes differed by a quarter in one of our tests. Real carriers in such a crystal may hop as small polarons, which are left out.", "Coordinates of k are in the reciprocal axes of the conventional cell.", "The remaining notes are on the crystal's structure and ground state.", "r²SCAN binds monovalent Cu in oxides too weakly against divalent Cu and the metal, by about 0.1 eV for each Cu atom in our test against measurement. So it makes Cu₂O unstable against CuO and Cu, though the real one is stable.", "r²SCAN+U can choose the wrong magnetic order, or give one to a crystal that really has none."], "caution": "Some of these results are doubtful; see the notes after them.", "structure": {"cell": {"a": 9.845, "b": 9.441, "c": 4.98, "beta": 90.26}, "sites": [["Cu", "4e", 0, 0.0912, 0.25], ["Fe", "4e", 0, 0.5963, 0.25], ["Au", "8f", 0.2486, 0.1516, 0.7658], ["O", "8f", 0.1091, 0.0524, 0.5596], ["O", "8f", 0.1074, 0.2487, 1.0023], ["O", "8f", 0.11, 0.444, 0.4434]], "relaxed_in": "r²SCAN+U (U = 2.5 eV on Fe)", "starting_structure": "a calculated one from the Alexandria database"}, "values": {"electron_mass_mₑ": 3.9, "electron_masses_by_direction_mₑ": {"at 3° from c": 1.9, "along b": 7.7, "at 3° from the normal to the bc plane": 8.6}, "electron_density_of_states_mass_mₑ": 9.9, "effective_density_of_conduction_states_at_300_K_per_cm3": 7.8e+20, "conduction_bottom_at": "near k = (0.28, 0.56, −0.25)", "distance_to_the_next_conduction_band_of_its_spin_eV": 0.24, "hole_mass_mₑ": 2.4, "hole_masses_by_direction_mₑ": {"at 10° from the normal to the bc plane": 2.1, "along b": 2.3, "at 10° from c": 3.1}, "hole_density_of_states_mass_mₑ": 3.8, "effective_density_of_valence_states_at_300_K_per_cm3": 1.9e+20, "valence_top_at": "near k = (0.03, 0, 0.31)", "distance_to_the_next_valence_band_of_its_spin_eV": 0.2}, "ground_state": {"method": "r²SCAN+U", "program": "dft", "energy_above_hull_meV_per_atom": 104, "magnetic_order": "antiferromagnetic"}, "notes_on_the_results": {"notes": ["The gap of these bands, 0.19 eV, is well under HSE06's, 1.24, but HSE06 can overstate the gaps of such compounds, so either may be the nearer.", "The real crystal may be a metal, without these band edges.", "The remaining notes are on the crystal's structure and ground state.", "The crystal has moments on Cu, which has no U, and in our tests on such compounds so narrow a gap in r²SCAN+U was typically a seventh of HSE06's."], "on_the_method": {"known_error": "We have no test on magnets or on bands as narrow as its electrons', whose masses depend strongly on the functional and the U, and whose real carriers often hop as small polarons."}}, "run_times": {"this_property": ["r²SCAN+U single point with band energies, 6 runs (20 atoms, 160 k-points, spin-polarised): from 37 s (bands at 2 k-points) to 2.2 min (bands at 320 k-points) on 16 vCPUs (AMD EPYC), summing to 8.8 min.", "BoltzTraP2, band interpolation and Boltzmann transport (20 atoms, 10 bands, 573 irreducible k-points): 14 s on 4 vCPUs (Intel Xeon).", "Together these used 2.4 vCPU-hours."]}}